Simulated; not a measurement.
{"formula": "InV(BF4)F2", "space_group": "P1", "property": "electric field gradients and quadrupole couplings", "method": {"name": "r²SCAN+U+rVV10 (U = 1 eV on V)", "program": "dft", "known_error": "In our tests on 74 crystals, none a known magnet or with a U, 83 quadrupole couplings lay typically 10% from the measured ones, but small ones can be far off, and in four salts with nearly degenerate d orbitals Fe's Mössbauer splittings were mostly 1.6 to 3 times too large."}, "notes": ["The gradients are for atoms at rest. Vzz is the tensor's principal value of largest size. A coupling is the size of eQVzz/h, for the isotope's tabulated quadrupole moment Q (Stone, IAEA, INDC(NDS)-0833, 2021). A site's number counts its element's sites in the structure's order.", "Spin–orbit coupling is left out, which can move the gradients at and beside In. In our tests it moved some heavy elements' by next to nothing, and Bi's in Bi₂Se₃ by over half.", "The gradients are those of the magnetic state, whose order, uneven filling of the orbitals or slight distortion can give a site a gradient or an asymmetry that the structure's symmetry forbids. Where it makes a site's atoms differ, the largest is given. An NQR line leaves out the hyperfine field of that order, which would split it.", "The remaining notes are on the crystal's structure and ground state.", "In our tests on five chlorides and bromides, the gap in r²SCAN with a U was up to 1.5 eV too narrow. We have tested no fluoride, whose gap may be several eV too narrow.", "r²SCAN+U+rVV10 can choose the wrong magnetic order, or give one to a crystal that really has none."], "caution": "Some of these results are doubtful; see the notes after them.", "values": {"sites": {"In": {"Vzz_1e21_V_per_m2": -16.3, "asymmetry": 0.83, "Vzz_axis": "at 35° to its shortest bond (to F)", "isotope": "115In", "quadrupole_coupling_size_MHz": 304, "highest_NQR_line_MHz": 47.8}, "V": {"Vzz_1e21_V_per_m2": 3.83, "asymmetry": 0.39, "isotope": "51V", "quadrupole_coupling_size_MHz": 4.81, "highest_NQR_line_MHz": 1.02}, "B": {"Vzz_1e21_V_per_m2": 0.192, "asymmetry": 0.42, "isotope": "11B", "quadrupole_coupling_size_MHz": 0.188, "highest_NQR_line_MHz": 0.097}, "F1": {"Vzz_1e21_V_per_m2": 5.39, "asymmetry": 0.67}, "F2": {"Vzz_1e21_V_per_m2": 16.8, "asymmetry": 0.03}, "F3": {"Vzz_1e21_V_per_m2": 6.41, "asymmetry": 0.24}, "F4": {"Vzz_1e21_V_per_m2": 16.0, "asymmetry": 0.26}, "F5": {"Vzz_1e21_V_per_m2": 13.6, "asymmetry": 0.46}, "F6": {"Vzz_1e21_V_per_m2": 13.7, "asymmetry": 0.4}}}, "structure": {"cell": {"a": 4.737, "b": 5.446, "c": 5.947, "alpha": 87.36, "beta": 85.99, "gamma": 66.5}, "sites": [["In", "1a", 0, 0, 0], ["V", "1a", 0.2777, 0.299, 0.4148], ["B", "1a", 0.6987, 0.6729, 0.5196], ["F", "1a", 0.0254, 0.0971, 0.358], ["F", "1a", 0.4634, 0.5836, 0.5056], ["F", "1a", 0.4974, 0.2093, 0.1134], ["F", "1a", 0.58, 0.9405, 0.5802], ["F", "1a", 0.8707, 0.6397, 0.3092], ["F", "1a", 0.9098, 0.5139, 0.6762]], "relaxed_in": "r²SCAN+U+rVV10 (U = 1 eV on V)", "starting_structure": "a calculated one from the Alexandria database"}, "ground_state": {"method": "r²SCAN+U+rVV10", "program": "dft", "energy_above_hull_meV_per_atom": 146, "magnetic_order": "ferromagnetic", "kind_of_order_is_decided_in_this_method": false}, "notes_on_the_results": {"notes": ["By Löwdin's projections, In's p orbital along the axis of Vzz holds 0.34 electrons, and the two across it 0.16 each on average. These counts move charge from anions to cations, so they compare only between sites with like neighbours, and to about 0.03 electron. In our tests an imbalance of under 0.2 electron followed the gradient poorly.", "Where the asymmetry is near 1, Vzz's sign and axis say little.", "The remaining notes are on the crystal's structure and ground state.", "The magnetic order is undecided, since the lowest states are too close to rank with confidence."]}, "run_times": {"this_property": ["r²SCAN+U+rVV10 single point with electric field gradients (9 atoms, 288 k-points, spin-polarised): 39 s on 16 vCPUs (AMD EPYC).", "r²SCAN+U+rVV10 single point (9 atoms, 288 k-points, spin-polarised): 46 s on 16 vCPUs (AMD EPYC).", "Together these used 23 vCPU-minutes."]}}